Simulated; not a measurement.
{"formula": "Cu3NbTe2Se2", "space_group": "Cmm2", "property": "dielectric response", "method": {"name": "r²SCAN perturbation theory for the field, and r²SCAN+rVV10 finite displacements for the vibrations, at 0 K", "program": "dft", "known_error": "In our tests against measurements, in r²SCAN, electronic permittivities over 5, in transition metals' compounds, were typically 16% too high (12 crystals), and static ones under 20 in those compounds were 13% off (10, mostly measured at room temperature)."}, "notes": ["In our tests on crystals that have gaps under 1.5 eV and no Pb or Bi, the electronic permittivity was up to 40% off.", "Our six compounds of Cu had electronic permittivities 15 to 38% too high.", "The indices and the reflectance, at normal incidence, hold well below the gap and above the vibrations, and the polarisability is by Clausius and Mossotti's relation. A single permittivity is a mean over directions, and the single index and the reflectance follow from the mean electronic permittivity. The principal indices are listed lowest first, and the birefringence is their spread.", "Tensors have x along a and y in the plane of a and b, and a Born tensor is that of the atom at its site's listed position, with a row for each direction of the field. An element's sites are numbered in the structure's order.", "The listed frequencies are harmonic, at Γ and transverse, with each degenerate set given once. Stability away from Γ wasn't calculated.", "The static permittivity is for a cell that keeps its shape, so it leaves out any part from a piezoelectric strain.", "The values leave out spin–orbit coupling.", "The remaining notes are on the crystal's structure and ground state.", "r²SCAN+rVV10 puts Cu's and Ag's filled d levels too high, so such a compound's gap is typically 0.6 to 1.1 eV too narrow, and can close."], "structure": {"cell": {"a": 8.076, "b": 8.251, "c": 5.742}, "sites": [["Cu", "2a", 0, 0, 0], ["Cu", "4c", 0.25, 0.25, 0.4865], ["Nb", "2a", 0, 0, 0.4936], ["Te", "4d", 0.2685, 0, 0.7588], ["Se", "4e", 0, 0.2421, 0.2472]], "relaxed_in": "r²SCAN+rVV10", "starting_structure": "a calculated one from the Materials Project"}, "values": {"static_permittivity": 8.63, "electronic_permittivity": 8.32, "ionic_permittivity": 0.31, "refractive_index": 2.88, "principal_refractive_indices": [2.836, 2.849, 2.968], "birefringence": 0.132, "reflectance_below_the_gap": 0.235, "electronic_polarisability_Å3_per_formula_unit": 32.4, "static_permittivity_tensor": [[9.06, 0, 0], [0, 8.43, 0], [0, 0, 8.41]], "electronic_permittivity_tensor": [[8.81, 0, 0], [0, 8.04, 0], [0, 0, 8.11]], "born_charges_e": [{"site": "Cu1", "mean": 0.24, "tensor": [[0.27, 0, 0], [0, 0.29, 0], [0, 0, 0.17]]}, {"site": "Cu2", "mean": 0.25, "tensor": [[0.22, -0.08, 0], [-0.02, 0.24, 0], [0, 0, 0.3]]}, {"site": "Nb", "mean": 1.39, "tensor": [[1.34, 0, 0], [0, 1.39, 0], [0, 0, 1.44]]}, {"site": "Te", "mean": -0.35, "tensor": [[-0.89, 0, -0.79], [0, 0.18, 0], [-0.73, 0, -0.33]]}, {"site": "Se", "mean": -0.72, "tensor": [[-0.13, 0, 0], [0, -1.26, 0.77], [0, 0.8, -0.77]]}], "infrared_active_frequencies_cm-1": [67, 73, 118, 121, 121, 140, 143, 143, 153, 167, 173, 179, 185, 189, 207, 272, 297, 309], "permittivity_that_each_adds": [0.01, 0.01, 0.03, 0.05, 0.03, 0.01, 0.0, 0.0, 0.0, 0.0, 0.0, 0.01, 0.01, 0.0, 0.0, 0.04, 0.06, 0.06], "other_optical_frequencies_cm-1": [70, 148, 175], "highest_polar_longitudinal_frequency_cm-1": 312}, "ground_state": {"method": "r²SCAN+rVV10", "program": "dft", "energy_above_hull_meV_per_atom": 2, "magnetic_order": "none"}, "notes_on_the_results": {"notes": ["Of the 0.31 that the ions add to the mean permittivity, 0.06 comes from the vibration at 309 cm⁻¹ (kinetic energy 54% Nb and 41% Se), 0.06 from that at 297 cm⁻¹ (54% Nb and 35% Se) and 0.05 from that at 121 cm⁻¹ (46% Se, 28% Nb and 20% Te). The polar vibrations' mean frequency, weighted by what each adds and taken over inverse squares, is 170 cm⁻¹. That leaves out those under 118 cm⁻¹, which together add only 0.01.", "The lowest optical vibration's kinetic energy is 50% Te and 40% Cu, and the highest one's 54% Nb and 41% Se."]}, "run_times": {"this_property": ["r²SCAN+rVV10 finite-difference Γ-point phonons with their ground state (8 atoms, 96 k-points): 61 s on 16 vCPUs (AMD EPYC).", "r²SCAN DFPT permittivity and Born charges with their ground state (8 atoms, 96 k-points, further k-points of its own for the field's response): 31 s on 16 vCPUs (AMD EPYC).", "Together these used 25 vCPU-minutes."]}}